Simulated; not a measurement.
{"material": "P4₂/mnm TiO₂(101) on Fm-3m Pd(111)", "what": "A dielectric film's permittivity, and the inverse capacitance of its ideal interface, calculated in r²SCAN+rVV10", "check_against_measurements": "The interface capacitance from this method failed its check against measurements, so it is only an ideal, abrupt interface's and shouldn't be taken for a real device's. On six measured capacitors it did worse than guessing, being about 60 m²/F too low for two of amorphous Al₂O₃, for which sapphire stood in, and from 7 too low to 9 too high for the others. The permittivities were far better than guessing, but also missed the bars that were set beforehand: the static one through a few crystals with soft modes, and the electronic one narrowly.", "cell": {"method": "Both lattices are from r²SCAN+rVV10 in VASP, and the electrode is strained to fit the film. This is the pair's smallest fit, whose faces needn't be those that would grow. The learned potential PET-MAD, with D3's dispersion, relaxed 32 placings and chose the endings and how the two lie. r²SCAN+rVV10 in our DFT code then relaxed the stack to 0.01 eV/Å, within any symmetry that it nearly had, and with the electrode's last 3 Å held where that potential left it. The DFT runs have no spin. It wasn't searched for unstable modes, and nothing tests whether the two would react.", "film": {"bulk_lattice_lengths_A": [4.587, 4.587, 2.957], "atoms": 54, "thickness_between_outer_atoms_A": 21.2, "plane_at_the_interface_before_relaxing": "2 O"}, "electrode": {"bulk_lattice_lengths_A": [3.897, 3.897, 3.897], "atoms": 20, "thickness_between_outer_atoms_A": 9.3, "plane_at_the_interface_before_relaxing": "4 Pd", "strain_in_the_plane": "−1.0% and −3.9%"}, "shortest_distance_across": "2.07 Å, from the electrode's Pd to the film's O"}, "definitions": "The permittivity is along the film's normal. For a film of thickness t, 1/C per area is t/(ε ε₀) plus this one interface's inverse capacitance, and a capacitor's other interface adds its own. t counts from where the film would begin if all its atoms had the density of its middle, and each Å by which that plane is moved into the film adds 11.29/ε m²/F. A negative value only means that the film acts thinner than t. The added oxide thickness is the same quantity in Å of SiO₂. The electrode's imperfect screening is included. A small part of that, the Fermi level's rise within its bands, was worked out from its levels outside the program. Here t counts from 1.35 Å above the electrode's highest atom. Our DFT code's own output counts t from the input's dielectric_boundary, midway between the two sides, and lacks that small part, so it prints another value.", "with_relaxed_ions": {"method": "r²SCAN+rVV10, on 6×5 k-points with 0.15 eV of Gaussian smearing. A charged sheet over the film draws in 3×10¹² electrons per cm², and the values come from a straight line through the potential's change in the film. The ions relax in its field, at 0 K, with the film free along its normal and in shear but clamped in its plane. Constant forces cancel those that the first relaxation left.", "program": "Our DFT code (PAW, 500 eV)", "known_error": "The permittivity was a median of 4% from measurements at room temperature, on 39 crystals, but four of the five measured above 30 came out 18 to 110% too high. The inverse capacitance failed its check, and in trials on about 40 stacks a thicker film, a tighter relaxation or an electrode's finer k-mesh moved it by up to 0.8 m²/F, but for one that then fell into another structure. Along one direction, this crystal's permittivity was 110% too high in a stack and 230% in the bulk.", "warnings": ["Some of these results are doubtful; see the notes after them."], "why_null": "The film is too thin or uneven for one permittivity, which varies by 20% in its middle.", "errors_from_the_lines_bend_and_any_leak_alone": {"permittivity": 60.0, "inverse_capacitance_m2_per_F": 0.08}, "static_permittivity": null, "inverse_interface_capacitance_m2_per_F": 0.4, "added_oxide_thickness_A": 0.1, "notes_on_the_results": {"warnings": ["The gate stack's results may be inaccurate because the permittivity varies by 19.6% near the middle of the film. Use a thicker film of one material.", "So high a permittivity rests on a soft mode, and is very sensitive to the lattice and the temperature."]}}, "with_frozen_ions": {"method": "r²SCAN+rVV10, on 6×5 k-points with 0.15 eV of Gaussian smearing. A charged sheet over the film draws in 3×10¹² electrons per cm², and the values come from a straight line through the potential's change in the film. The ions are frozen.", "program": "Our DFT code (PAW, 500 eV)", "known_error": "The permittivity was 5% too high on average, against 36 measured crystals. This inverse capacitance wasn't compared with measurements. A k-mesh twice as fine moved it by up to 0.3 m²/F on ten electrodes. VASP repeated it within 0.5 on five of the six stacks that had a value in both codes.", "warnings": ["Some of these results are doubtful; see the notes after them."], "errors_from_the_lines_bend_and_any_leak_alone": {"permittivity": 0.1, "inverse_capacitance_m2_per_F": 0.2}, "electronic_permittivity": 7.48, "inverse_interface_capacitance_m2_per_F": -1.4, "added_oxide_thickness_A": -0.5, "notes_on_the_results": {"warnings": ["The gate stack's results may be far off because 0.1% of the carriers leaked into the film. Try fewer carriers or a smaller smearing width. If the film atoms closest to the channel are conducting, move dielectric_boundary past them.", "The gate stack's results may be inaccurate because the permittivity varies by 1.4% near the middle of the film. Use a thicker film of one material."]}}, "bulk_crystal": {"method": "The dielectric response of the film's bulk crystal in r²SCAN+rVV10, along the film's normal, at 0 K and in a fixed cell", "program": "our DFT code", "known_error": "Against measurements, the electronic value was 5% too high on average (41 crystals). The static one was a median of 5% off (43), but up to 60% too high where a mode is soft, and over three times too high in rutile.", "warnings": ["Some of these results are doubtful; see the notes after them."], "pressure_at_this_lattice_GPa": -1.0, "static_permittivity": 476.0, "electronic_permittivity": 7.46, "notes_on_the_results": {"warnings": ["The static dielectric tensor may be off by 0.2% because a polar mode is soft. Rerun with .accuracy('high') and without any SCF tolerance, then compare the two tensors."]}}, "structure": {"about": "As relaxed above. The first 54 atoms are the film's.", "cell_in_the_plane_A": [[4.587, 0.0], [0.0, 5.458]], "symbols": "O O Ti Ti O O O O Ti Ti O O O O Ti Ti O O O O Ti Ti O O O O Ti Ti O O O O Ti Ti O O O O Ti Ti O O O O Ti Ti O O O O Ti Ti O O Pd Pd Pd Pd Pd Pd Pd Pd Pd Pd Pd Pd Pd Pd Pd Pd Pd Pd Pd Pd", "positions_A": "1.31 0.68 38.44; 0.97 3.41 38.44; 0.22 1.98 37.64; 2.06 4.71 37.64; 3.19 3.03 36.99; 3.67 0.31 36.99; 1.37 4.57 35.96; 0.91 1.84 35.96; 4.46 0.24 35.29; 2.41 2.96 35.29; 3.18 1.44 34.49; 3.68 4.17 34.49; 1.40 2.97 33.53; 0.88 0.24 33.53; 0.05 4.18 32.74; 2.23 1.45 32.74; 3.18 5.31 32.01; 3.68 2.58 32.01; 1.39 1.36 31.03; 0.89 4.09 31.03; -0.04 2.53 30.29; 2.32 5.25 30.30; 3.19 3.71 29.53; 3.68 0.98 29.53; 1.39 5.22 28.56; 0.89 2.49 28.56; 0.01 0.94 27.80; 2.27 3.67 27.80; 3.18 2.11 27.05; 3.68 4.84 27.05; 1.39 3.62 26.08; 0.89 0.89 26.08; -0.01 4.80 25.32; 2.29 2.07 25.32; 3.18 0.51 24.57; 3.68 3.24 24.57; 1.39 2.02 23.60; 0.89 4.75 23.60; -0.02 3.19 22.85; 2.30 0.46 22.85; 3.18 4.37 22.09; 3.69 1.64 22.09; 1.40 0.43 21.12; 0.88 3.16 21.12; 0.03 1.62 20.35; 2.25 4.35 20.35; 3.17 2.75 19.63; 3.69 0.02 19.63; 1.39 4.30 18.64; 0.89 1.57 18.64; 4.52 5.35 17.94; 2.34 2.62 17.94; 3.27 1.20 17.24; 3.60 3.92 17.24; 2.84 2.64 6.00; 3.59 1.27 8.31; 2.02 4.00 10.61; 2.73 2.64 12.91; 1.16 2.65 15.30; 2.84 5.36 6.00; 3.59 4.00 8.31; 2.02 1.27 10.61; 2.73 5.36 12.90; 1.14 5.38 15.30; 0.55 4.00 6.00; 1.30 2.63 8.31; 4.31 5.36 10.61; 0.45 4.00 12.92; 3.45 4.01 15.17; 0.55 1.27 6.00; 1.30 5.36 8.31; 4.31 2.63 10.62; 0.44 1.27 12.93; 3.43 1.28 15.18"}, "run_times": ["structure search with the learned potential PET-MAD and D3 (74 atoms): 139 s on 16 vCPUs (Intel Xeon).", "r²SCAN+rVV10 relaxation of the stack in our DFT code (74 atoms): 439 s on 16 vCPUs (AMD EPYC).", "r²SCAN+rVV10 gating of the stack with frozen ions in our DFT code (74 atoms): 618 s on 16 vCPUs (Intel Xeon).", "r²SCAN+rVV10 gating of the stack with relaxed ions in our DFT code (74 atoms): 3,416 s on 32 vCPUs (AMD EPYC).", "r²SCAN+rVV10 dielectric response of the bulk crystal in our DFT code (6 atoms): 30 s on 16 vCPUs (Intel Xeon)."]}